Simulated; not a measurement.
{"formula": "ScP", "space_group": "Fm-3m", "property": "surface energy and work function", "of": {"face": "(1 1 0)", "termination": "half a plane of ScP, with ScP at 1.88 Å beneath it as cut"}, "method": {"name": "r²SCAN on a slab", "program": "dft", "known_error": "In our r²SCAN tests, work functions were 0.2 eV too low on average and up to 0.7 (37 faces of 16 crystals), and five elements' mean surface energies within 21% of measurement; compounds' are untested."}, "notes": ["The surface stress is rough: in our test on one face of a metal, it went from 0.8 to 1.9 N/m with the mesh and the thickness.", "The cut leaves half of one plane on each side, and a face that ends in a whole plane can have very different values.", "The cut breaks 20.0 Sc–P (2.66 Å) bonds per nm², for the two new faces together.", "The slab is bare and stoichiometric. A learned potential (PET-OMat) chose its cut and starting positions, from which r²SCAN relaxed it. A reconstruction may have been missed, and no other thickness was tried."], "values": {"surface_energy_J_per_m2": 1.31, "work_function_eV": 4.4, "tensile_surface_stress_averaged_over_directions_N_per_m": 0.8, "outer_atoms_move_out_from_slab_middle_A": {"Sc": -0.25, "P": 0.0}}, "structure": {"cell": {"a": 5.318}, "sites": [["Sc", "4a", 0, 0, 0], ["P", "4b", 0.5, 0.5, 0.5]], "relaxed_in": "r²SCAN", "starting_structure": "a measured one from the Crystallography Open Database", "slab": {"atoms": 32, "thickness_A": 15.0, "surface_cell": {"a": 5.32, "b": 7.52, "gamma": 90.0}}}, "ground_state": {"method": "r²SCAN", "program": "dft", "energy_above_hull_meV_per_atom": 0, "magnetic_order": "none"}, "notes_on_the_results": {"notes": ["Another cut of this face gives 1.68 J/m²."]}, "run_times": {"this_property": ["The learned potential PET-OMat, first guess at the structure, which DFT may not use (2 atoms): 8 s on 4 vCPUs (Intel Xeon).", "The learned potential PET-OMat, screening and relaxations of candidate slabs, 3 runs (at most 112 atoms): from 18 s (1 face) to 34 s (7 faces) on 16 vCPUs, summing to 72 s.", "r²SCAN relaxation in a fixed cell, 5 runs (cell with vacuum): from 8 s (12 atoms, 100 k-points, 4 steps) to 23 s (20 atoms, 60 k-points, 4 steps) on 16 vCPUs (AMD EPYC), summing to 91 s.", "r²SCAN single point, 5 runs: from 13 s (12 atoms, 225 k-points, cell with vacuum) to 34 s (2 atoms, 5,775 k-points) on 4 vCPUs (AMD EPYC), summing to 2.0 min.", "r²SCAN single point, 4 runs (cell with vacuum): from 14 s (16 atoms, 165 k-points) to 35 s (32 atoms, 88 k-points) on 16 vCPUs (AMD EPYC), summing to 88 s.", "Together these used 76 vCPU-minutes.", "These runs were for 5 cuts of its faces together."]}}